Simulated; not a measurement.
{"material": "amorphous Hf₆₄Ba₃₆ oxide", "family": "amorphous high-κ oxides", "design": {"base": "Hf", "second": "Ba", "second_percent": 36, "third": null, "third_percent": 0, "fourth": null, "fourth_percent": 0, "nitrogen": 0}, "nominal_atomic_percent": {"Ba": 13.64, "Hf": 24.24, "O": 62.12}, "method": "One cell of this glass, which learned potentials quenched from the melt and DFT then relaxed. One cell's values scatter about the glass's. Springs kept the hot anions from pairing. So fast a quench leaves more disorder than a real glass has, and the composition may really crystallise or unmix. VASP then calculated the cells in r²SCAN+rVV10 at one k-point, without spin. A cell counts as relaxed if no force is over 0.15 eV/Å. A learned potential proposes how the ions follow a strain or a field, and directions in which it slides are pinned. That can leave one cell's modulus a fifth too high. The moduli are Voigt's averages, an upper bound. Neighbours are counted within 1.32 times the cation's usual distance to its three nearest anions, and their means are over the cations. The mean bond length averages each kind of bond's median. The formation energy is from the elements' crystals and molecules, whose runs had their own cutoff and k-meshes, with no correction. The electrons' responses are plain r²SCAN's. The spectrum is of independent electrons on a finer mesh, with the empty bands raised by HSE06's shift. Tauc's line is fitted where α is 30,000 to 200,000 per cm, and no gap is given where it ends well below the cells' lowest transitions. The index is at 633 nm, from ε∞ in a finite field, with that spectrum's dispersion.", "check_against_measurements": {"summary": "Against measurements on dense films and bulk glasses of oxides and oxynitrides, this method's mean error, and its root-mean-square error in a change, were: density 1% low and 5% (45 cases); Young's modulus 18% low and 21% (29 cases); index 1% high and 3% (34 cases); dielectric constant κ 3% low and 37% (76 cases); Tauc gap 13% low and 23% (31 cases, and 1 with no value). Over amorphous materials of all sorts, they were 1% high and 2% for 50 bond lengths, and 1% high and 13% for 53 coordination numbers. No formation energy or thermal conductivity was compared.", "properties": {"density": {"bar": "met", "least_change_taken_as_resolved": "12%"}, "Young's modulus": {"bar": "missed, with an error in a change of 21% (23% among films), against a bar of 11% and 64% for predicting no change", "least_change_taken_as_resolved": "26%"}, "refractive index": {"bar": "missed, with an error in a change of 4.1% among films, against a bar of 3.5% and 19% for predicting no change", "least_change_taken_as_resolved": "7%"}, "dielectric constant κ": {"bar": "missed, with an error in a change of 37% (45% among films), against a bar of 15% and 90% for predicting no change", "least_change_taken_as_resolved": "57%"}, "Tauc gap": {"bar": "missed, with an error in a change of 23%, against a bar of 9% and 39% for predicting no change", "least_change_taken_as_resolved": "26%"}, "mean bond length": {"bar": "missed, with an error in a change of 2.7% among films, against a bar of 2% and 22% for predicting no change", "least_change_taken_as_resolved": "4%"}, "mean coordination number": {"bar": "missed, with an error in a change of 13% (15% among films), against a bar of 10% and 69% for predicting no change", "least_change_taken_as_resolved": "17%"}}}, "atoms_in_the_cell": {"Ba": 13, "Hf": 24, "O": 61}, "density_g_per_cm3": 7.788, "youngs_modulus_gpa": 84.915, "mean_coordination": 6.459, "mean_bond_length_angstrom": 2.354, "formation_energy_ev_per_atom": -3.608, "bulk_modulus_gpa": 79.53, "shear_modulus_gpa": 32.115, "failures": [], "structure_from_the_learned_potential": {"cubic_cell_side_angstrom": 11.485, "positions_angstrom": {"Ba": [[4.696, 0.197, 10.755], [7.319, 6.814, 0.427], [10.771, 7.778, 11.339], [10.599, 6.906, 4.163], [1.305, 10.467, 9.33], [2.453, 8.627, 6.221], [8.218, 4.253, 5.384], [7.219, 9.245, 5.26], [4.495, 6.451, 3.515], [4.998, 2.663, 4.568], [1.952, 1.157, 2.035], [7.039, 3.117, 9.709], [3.349, 6.443, 10.507]], "Hf": [[3.276, 3.269, 7.769], [10.821, 10.59, 5.464], [4.192, 10.301, 3.519], [8.454, 10.501, 10.636], [6.767, 10.152, 1.645], [9.599, 8.922, 7.978], [0.809, 5.982, 8.109], [7.751, 1.646, 1.922], [10.381, 1.489, 10.74], [10.023, 10.347, 2.271], [4.745, 11.346, 7.116], [2.038, 8.66, 1.717], [9.114, 5.995, 8.674], [1.996, 0.89, 5.682], [10.802, 2.312, 3.816], [10.058, 4.439, 0.817], [1.673, 4.888, 1.871], [7.838, 0.498, 7.623], [1.549, 2.855, 10.332], [10.775, 2.65, 7.275], [1.439, 4.296, 5.245], [4.734, 3.689, 1.182], [5.805, 5.855, 7.45], [6.227, 8.632, 9.015]], "O": [[3.249, 4.437, 5.991], [10.495, 4.566, 7.997], [2.208, 7.273, 8.388], [6.477, 9.445, 11.097], [8.766, 2.239, 7.133], [11.099, 3.369, 10.77], [1.246, 10.648, 4.949], [8.822, 2.409, 3.498], [7.537, 5.027, 7.876], [11.354, 9.348, 6.968], [8.955, 2.593, 0.58], [8.667, 9.247, 1.019], [11.268, 1.584, 8.857], [0.791, 6.033, 6.177], [10.195, 9.813, 9.736], [7.259, 0.321, 0.352], [9.032, 5.287, 10.621], [1.371, 2.777, 6.852], [6.042, 0.923, 8.506], [11.398, 3.4, 2.188], [0.921, 1.079, 11.15], [3.056, 10.38, 1.722], [9.083, 7.29, 6.855], [2.619, 6.651, 1.604], [1.228, 5.519, 3.681], [3.381, 0.585, 4.198], [1.839, 8.653, 11.243], [6.568, 0.202, 6.111], [5.275, 5.5, 0.948], [0.267, 5.567, 0.633], [5.866, 8.877, 2.902], [9.995, 11.38, 0.456], [9.124, 10.581, 6.694], [6.264, 2.907, 2.292], [11.111, 1.118, 5.78], [10.843, 7.161, 8.845], [3.919, 1.73, 6.601], [1.88, 4.443, 8.995], [0.094, 8.963, 2.098], [9.834, 9.435, 4.148], [2.635, 11.136, 7.179], [8.753, 0.837, 9.648], [5.461, 11.485, 2.352], [3.06, 8.571, 3.597], [5.641, 6.819, 9.533], [10.772, 3.768, 5.287], [4.743, 9.959, 8.636], [4.813, 4.359, 8.37], [2.929, 1.916, 9.261], [5.165, 2.567, 11.164], [7.737, 10.078, 8.661], [9.215, 5.702, 2.087], [8.287, 7.751, 9.427], [4.66, 10.01, 5.508], [1.423, 2.456, 4.25], [6.048, 7.855, 7.152], [8.148, 11.203, 2.768], [5.944, 5.355, 5.538], [2.592, 3.651, 0.366], [3.459, 3.942, 2.775], [10.981, 0.404, 3.13]]}}, "structure_relaxed_by_dft": {"cubic_cell_side_angstrom": 11.453, "positions_angstrom": {"Ba": [[4.628, 0.17, 10.728], [7.29, 6.79, 0.426], [10.74, 7.771, 11.303], [10.589, 6.903, 4.168], [1.314, 10.445, 9.301], [2.484, 8.599, 6.217], [8.203, 4.276, 5.333], [7.212, 9.217, 5.235], [4.472, 6.426, 3.512], [5.016, 2.656, 4.57], [1.965, 1.172, 2.034], [7.02, 3.102, 9.694], [3.345, 6.396, 10.476]], "Hf": [[3.266, 3.257, 7.753], [10.803, 10.573, 5.419], [4.192, 10.278, 3.505], [8.421, 10.458, 10.588], [6.746, 10.11, 1.623], [9.593, 8.91, 7.939], [0.797, 5.97, 8.092], [7.7, 1.617, 1.936], [10.33, 1.481, 10.729], [9.988, 10.302, 2.264], [4.738, 11.319, 7.103], [2.042, 8.635, 1.708], [9.078, 5.99, 8.655], [2.002, 0.894, 5.659], [10.767, 2.293, 3.819], [10.006, 4.419, 0.826], [1.655, 4.865, 1.849], [7.832, 0.502, 7.584], [1.515, 2.828, 10.283], [10.749, 2.662, 7.254], [1.449, 4.282, 5.22], [4.704, 3.668, 1.187], [5.773, 5.836, 7.43], [6.21, 8.604, 8.983]], "O": [[3.265, 4.434, 5.982], [10.471, 4.573, 7.989], [2.213, 7.247, 8.371], [6.445, 9.415, 11.042], [8.749, 2.255, 7.118], [11.049, 3.363, 10.761], [1.269, 10.62, 4.919], [8.788, 2.378, 3.504], [7.513, 5.021, 7.844], [11.342, 9.324, 6.922], [8.908, 2.573, 0.594], [8.633, 9.209, 1.009], [11.276, 1.63, 8.855], [0.801, 6.014, 6.162], [10.178, 9.806, 9.697], [7.236, 0.308, 0.344], [8.993, 5.272, 10.6], [1.378, 2.781, 6.83], [6.031, 0.916, 8.481], [11.36, 3.383, 2.189], [0.902, 1.068, 11.146], [3.078, 10.36, 1.697], [9.034, 7.291, 6.827], [2.602, 6.628, 1.589], [1.227, 5.503, 3.663], [3.39, 0.596, 4.177], [1.836, 8.626, 11.199], [6.555, 0.224, 6.074], [5.241, 5.484, 0.945], [0.235, 5.561, 0.633], [5.835, 8.846, 2.889], [9.951, 11.335, 0.464], [9.122, 10.58, 6.661], [6.246, 2.921, 2.296], [11.093, 1.126, 5.779], [10.805, 7.166, 8.808], [3.905, 1.723, 6.579], [1.868, 4.426, 8.967], [0.097, 8.931, 2.09], [9.794, 9.393, 4.134], [2.635, 11.099, 7.159], [8.73, 0.829, 9.603], [5.482, 0.028, 2.367], [3.047, 8.553, 3.584], [5.646, 6.776, 9.499], [10.754, 3.76, 5.283], [4.718, 9.929, 8.62], [4.808, 4.331, 8.37], [2.917, 1.888, 9.232], [5.141, 2.532, 11.145], [7.712, 10.042, 8.605], [9.16, 5.678, 2.114], [8.27, 7.752, 9.421], [4.66, 9.986, 5.49], [1.42, 2.439, 4.237], [6.007, 7.837, 7.12], [8.122, 11.15, 2.764], [5.933, 5.342, 5.509], [2.573, 3.63, 0.355], [3.427, 3.91, 2.775], [10.941, 0.374, 3.162]]}}, "run_times": ["melt and quench on the learned potential PET-MAD-S 1.6 (with VASP's single points, to correct its pressure), 6 runs (98 to 100 atoms): 4,716 to 22,320 s each on 4 vCPUs (AMD EPYC, Intel Xeon).", "r²SCAN+rVV10 relaxation in VASP, 6 runs (98 to 100 atoms): 403 to 3,380 s each on 16 vCPUs (AMD EPYC, Intel Xeon).", "r²SCAN response to a field in VASP, 4 runs (98 to 100 atoms): 1,047 to 2,475 s each on 16 vCPUs (AMD EPYC, Intel Xeon).", "r²SCAN+rVV10 force constants in VASP, 4 runs (98 to 100 atoms): 639 to 1,291 s each on 16 vCPUs (AMD EPYC).", "r²SCAN+rVV10 elastic constants in VASP, 6 runs (98 to 100 atoms): 1,415 to 2,770 s each on 16 vCPUs (AMD EPYC).", "HSE06 levels in VASP, 4 runs (98 to 100 atoms): 310 to 458 s each on 16 vCPUs (AMD EPYC).", "r²SCAN optical spectrum in VASP, 4 runs (98 to 100 atoms): 1,003 to 2,356 s each on 16 vCPUs (AMD EPYC, Intel Xeon)."]}